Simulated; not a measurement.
{"formula": "CsRb2Sn2F7", "space_group": "C2/m", "property": "Bader charges", "method": {"name": "r²SCAN, with Bader's analysis of the density", "program": "our DFT code", "known_error": "In our tests on over 100 crystals, our DFT code's and VASP's mean charges of an element differed by 0.01 e in the median, and by about 0.3 e at most, in perchlorates, where our DFT code's match a calculation with all the electrons."}, "notes": ["A Bader charge is not an oxidation state: in a salt it's usually smaller, and in an alloy it also counts how the atoms share the space.", "Our own script averages the atoms' charges, and gives any maximum of the density on a bond between two like atoms of a non-metal or metalloid to those atoms.", "The values leave out spin–orbit coupling.", "The remaining notes are on the crystal's structure and ground state.", "The gap of a halide in r²SCAN is typically 25 to 35% too narrow, by our tests."], "structure": {"cell": {"a": 6.766, "b": 7.392, "c": 11.339, "beta": 104.57}, "sites": [["Cs", "2a", 0, 0, 0], ["Rb", "4i", 0.1364, 0, 0.3562], ["Sn", "4i", 0.4288, 0, 0.7906], ["F", "2b", 0, 0.5, 0], ["F", "4i", 0.2445, 0, 0.6003], ["F", "8j", 0.2177, 0.1911, 0.8096]], "relaxed_in": "r²SCAN", "starting_structure": "a calculated one from the Alexandria database"}, "values": {"mean_charges_e": {"Cs": 0.92, "Rb": 0.9, "Sn": 1.56, "F": -0.83}, "mean_basin_volumes_Å3": {"Cs": 36.4, "Rb": 27.9, "Sn": 22.3, "F": 17.5}}, "ground_state": {"method": "r²SCAN", "program": "our DFT code", "energy_above_hull_meV_per_atom": 57, "magnetic_order": "none"}, "notes_on_the_results": {"notes": ["The basins leave out 6% of the cell, where the density is under 0.001 electrons per bohr³."]}, "run_times": {"this_property": ["Our DFT code, r²SCAN single point with Bader charges (12 atoms, 144 k-points): 43 s on 4 vCPUs (Intel Xeon)."]}}